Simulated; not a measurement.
{"formula": "C5H9N3", "space_group": "P2_1/c", "property": "effective masses", "method": {"name": "r²SCAN+rVV10 without spin–orbit coupling or phonons, as the bare bands' conductivity masses, averaged over each edge's carriers at 300 K", "program": "The DFT code and BoltzTraP2 26.3.1"}, "notes": ["A carrier's mass is the harmonic mean over directions.", "The distance to the next band is the least at one k-point, among the states within 0.1 eV of the edge.", "Coordinates of k are in the reciprocal axes of the conventional cell.", "The remaining notes are on the crystal's structure and ground state.", "In a crystal of molecules, the gap in r²SCAN+rVV10 was typically 35 to 45% narrower than by G₀W₀ in our tests."], "caution": "Some of these results are doubtful; see the notes after them.", "structure": {"cell": {"a": 6.93, "b": 10.119, "c": 7.235, "beta": 100.66}, "sites": [["C", "4e", 0.0424, 0.0938, 0.284], ["C", "4e", 0.059, 0.2464, 0.2888], ["C", "4e", 0.3541, 0.1469, 0.3638], ["C", "4e", 0.3863, 0.127, 0.8712], ["C", "4e", 0.4097, 0.6921, 0.5691], ["H", "4e", -0.0015, 0.0585, 0.1384], ["H", "4e", 0.0339, 0.7042, 0.8294], ["H", "4e", 0.0248, 0.2126, 0.9195], ["H", "4e", 0.0668, 0.5574, 0.1369], ["H", "4e", 0.3136, 0.6665, 0.6677], ["H", "4e", 0.33, 0.0896, 0.9938], ["H", "4e", 0.3394, 0.6605, 0.4283], ["H", "4e", 0.366, 0.5967, -0.0089], ["H", "4e", 0.3892, 0.0466, 0.7713], ["N", "4e", 0.2407, 0.4549, 0.8658], ["N", "4e", 0.267, 0.2375, 0.786], ["N", "4e", 0.4534, 0.6662, 0.0722]], "relaxed_in": "r²SCAN+rVV10", "starting_structure": "a measured one from the Crystallography Open Database"}, "values": {"electron_mass_mₑ": 2.9, "electron_masses_by_direction_mₑ": {"at 17° from [10−1]": 1.9, "at 15° from [101]": 3.0, "along b": 5.3}, "electron_density_of_states_mass_mₑ": 3.9, "effective_density_of_conduction_states_at_300_K_per_cm3": 1.9e+20, "conduction_bottom_at": "Γ", "distance_to_the_next_conduction_band_eV": 0.0, "hole_mass_mₑ": 5.5, "hole_masses_by_direction_mₑ": {"at 14° from [10−1]": 4.0, "along b": 4.3, "at 11° from [101]": 14}, "hole_density_of_states_mass_mₑ": 7.3, "effective_density_of_valence_states_at_300_K_per_cm3": 4.9e+20, "valence_top_at": "near k = (0.17, 0, 0.32)", "distance_to_the_next_valence_band_eV": 0.0}, "ground_state": {"method": "r²SCAN+rVV10", "program": "dft", "energy_above_hull_meV_per_atom": 167, "magnetic_order": "none"}, "notes_on_the_results": {"notes": ["The remaining notes are on the crystal's structure and ground state.", "Its volume ends 8% smaller than in the measured structure from which it began. The calculation leaves out thermal and zero-point expansion.", "Another structure of this formula, in space group P2_12_12_1, made of separate C₅H₉N₃ molecules whose atoms are bonded differently, lies 31 meV per atom below the crystal."], "on_the_method": {"known_error": "We have no test on crystals of molecules or on bands as narrow as its holes', whose masses depend strongly on the functional, and whose real carriers often hop as small polarons."}}, "run_times": {"this_property": ["r²SCAN+rVV10 single point with band energies, 7 runs (68 atoms, 24 k-points): from 9 s (bands at 5 k-points) to 45 s (bands at 320 k-points) on 16 vCPUs, summing to 3.4 min.", "BoltzTraP2, band interpolation and Boltzmann transport (68 atoms, 12 bands, 515 irreducible k-points): 24 s on 4 vCPUs (AMD EPYC).", "Together these used 55 vCPU-minutes."]}}